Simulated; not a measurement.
{"stack_from_the_bottom_up": "Mo(110) | 3 atomic planes of Ta-terminated rock-salt TaN(111) | Mo(110)", "subject": "The electrical resistance and the adhesion of a thin crystalline layer between two conductors, as at the floor of a via in a chip's wiring.", "series": ["Conductors on both sides of 3 atomic planes of Ta-terminated rock-salt TaN(111) (what changes is the conductor, and with it the match of the lattices)", "Mo(110) | 3 atomic planes of Ta-terminated rock-salt TaN(111) | another conductor (what changes is that conductor, and with it the match of the lattices)", "Films of Ta-terminated rock-salt TaN(111) between two crystals of Mo(110) (what changes is the film's thickness)"], "method": {"structure": "Plane-wave PAW r²SCAN in our DFT code, at 0 K, with a smooth cutoff centred on 510 eV and no spin–orbit coupling. The slab has 75 atoms and 42 Å², with vacuum beyond it and a dipole correction. Its crystals share one plane lattice, at which each bulk was relaxed along the normal. Each lead's outer planes keep that bulk's spacing, and the upper ones move as one block. The rest was relaxed with 20 k-points in the plane and 0.2 eV of Gaussian smearing, without spin.", "search": "The learned potentials PET-MAD-XS and PET-MAD proposed forms, in 360 relaxations and short anneals. Those varied each crystal's translation and twin, and the number of each lead's atoms at its face (by whole formula units), which come from or go to its bulk. 2 of 2 independent searches ended within 0.01 J/m² of PET-MAD's lowest. r²SCAN relaxed 3 forms, and the lowest that kept both leads' crystals whole is given. The faces, their terminations and orientation, and the repeat were chosen, and not searched. The interfaces were kept sharp, so mixing and reaction weren't tried. A separate search, which let N move, follows the structure.", "resistance": "Landauer transmission at zero bias between two semi-infinite perfect crystals, from plane-wave PAW DFT in our DFT code, in r²SCAN, PBEsol and LAK (the meta-GGA of Lebeda, Aschebrock and Kümmel), all on one structure. The junction's potential comes from a slab of 135 atoms, with about 15 Å or more of each crystal, k-points that span 38 Å or more, a Gaussian smearing of 0.1 eV and no search for lower electronic states. Each crystal's potential comes from a bulk run of its own. The plane waves fade out smoothly around 510 eV in r²SCAN, 480 eV in PBEsol and 570 eV in LAK. The conductance per area, G, is averaged over the electrons' energies at 300 K, with the atoms at rest, and is summed over 110 inequivalent k-points in r²SCAN, on a fixed mesh of 18×12. With G₁ and G₂ the perfect crystals' ballistic conductances, the specific resistance is 1/G − (1/G₁ + 1/G₂)/2, a formula that takes the arriving electrons' directions to be randomised. 1 fΩ m² is 10⁻¹⁵ Ω m².", "adhesion": "The work of adhesion parts two materials. A bare lead is left with a perfect, pure face, for which any atoms come from or go to its bulk, and a film stays on its other side. The stack has the same layers from both ends, so only its upper side was parted. Each half keeps the stack's plane lattice, and was shaken and relaxed by r²SCAN, with no search for reconstructions. The energies are single points with 40 k-points and 0.15 eV of smearing, extrapolated to none, each with a search for lower electronic states, which tries other magnetic orders in r²SCAN only. PBEsol and RPBE use r²SCAN's structures, scaled evenly to their own mean volume of the two leads."}, "checks_and_errors": {"resistance": "This method missed its lab check. On sharp joins of 27 pairs of elemental metals, the main method differed from the resistances measured in cold, mostly sputtered multilayers by a factor of 1.8 on average, with 16 too high, and several off by over threefold. A magnet counted by a quarter of the sum of its two spins' resistances. Without the 4 pairs that mix most in those samples the mean factor was 1.6. Where two pairs' measurements differ by over 75%, it ordered them rightly 83% of the time. Through a layer of h-BN it was many orders of magnitude under the one measurement, whose transferred sheet may not have been in clean contact. We found no usable measurement for a conducting liner, a residue or a compound's join. As a second code, SIESTA with TBtrans repeated 88 of our smaller junctions in PBEsol, on the same structures and by the same formula. Of those, 53 had a liner or residue, and 81 were drawn at random. It gave no result on 2 more. It hadn't finished 2 more. Our DFT code's whole resistance differed from SIESTA's by a median 1.9%, and by at most 17%.", "adhesion": "Works of adhesion missed our lab check, on 12 similar pairs, nearly all with Cu. Clean cells at 0 K differed from the measurements, most of which were made hot, by 99% of their size on average (10 too high).", "our_tests_of_these_stacks": "In 12 stacks, longer leads with refined k-points moved the resistance by under 4%, but by 9% through graphene. In eight, denser k-points moved the work by under 1%. Relaxing 4 Å more of each lead moved the work by up to 3%, and the resistance by up to 4% in six joins and by 5, 9 and 21% through three crystalline films. In 11 such stacks drawn at random, a search of twice the effort from another seed found a form over 0.01 J/m² lower once, by 0.08 J/m². The match matters more: Mo(001) | TiN(001) | Mo(001) had about three times the resistance and twice the adhesion with Mo[100] along TiN[110], atom for atom, as with their cube axes aligned, at 8:9 cells.", "limits": "The film has no vacancies or grain boundaries, and its atoms are at rest, so it lacks a real film's own resistivity, and its resistance needn't rise with its thickness. A real liner is often amorphous, off its formula or oxidised. A small repeat has no widely spaced misfit dislocations, and fixes the crystals' orientation and strain. The given work keeps TaN's Ta face ideal, both in the stack and bare, though the bare face is only a local minimum. "}, "layers_in_r²SCAN": {"lower Mo": {"crystal": "bcc", "surface_cells": 6, "principal_strains_in_the_plane_percent": [0.2, -0.4], "strain_along_the_normal_percent": 0.1}, "TaN": {"crystal": "rock salt", "surface_cells": 5, "principal_strains_in_the_plane_percent": [0.9, -0.5], "height_from_its_lowest_atom_to_its_highest_A": 2.65, "mean_and_largest_distance_of_an_atom_from_its_crystal's_site_A": [0.09, 0.15], "least_angle_between_its_closest_rows_of_metal_atoms_and_those_of_the_crystal_below_deg": 19}, "upper Mo": {"crystal": "bcc", "surface_cells": 6, "principal_strains_in_the_plane_percent": [0.2, -0.4], "strain_along_the_normal_percent": 0.1, "least_angle_between_its_closest_rows_of_metal_atoms_and_those_of_the_crystal_below_deg": 19}, "atoms_added_to_the_lower_and_the_upper_lead's_perfect_face": [0, 0]}, "resistance": {"by_method": {"r²SCAN": {"specific_resistance_fOhm_m2": 1.65, "conductance_per_fOhm_m2": 0.4005, "perfect_crystal's_ballistic_conductance_per_fOhm_m2": 1.17, "percent_of_channels_reflected": 65.9, "change_in_the_resistance_on_every_other_k_point_percent": -1.9}, "PBEsol": {"specific_resistance_fOhm_m2": 1.57, "conductance_per_fOhm_m2": 0.4185, "perfect_crystal's_ballistic_conductance_per_fOhm_m2": 1.22, "percent_of_channels_reflected": 65.8, "change_in_the_resistance_on_every_other_k_point_percent": -3.0}, "LAK": {"specific_resistance_fOhm_m2": 1.73, "conductance_per_fOhm_m2": 0.3802, "perfect_crystal's_ballistic_conductance_per_fOhm_m2": 1.11, "percent_of_channels_reflected": 65.8, "change_in_the_resistance_on_every_other_k_point_percent": -1.9}}, "range_across_methods_as_percent_of_their_mean": 9.7, "what_it_adds_to_a_via_of_10_by_10_nm_in_r²SCAN_ohm": 16.5}, "adhesion": {"TaN | upper Mo": {"work_of_adhesion_J_m2": {"r²SCAN": 5.18, "PBEsol": 5.36, "RPBE": 4.54}, "work_functions_of_the_parted_faces_in_r²SCAN_eV": {"lower half": 4.96, "upper half": 4.53}}}, "other_low_forms": [{"r²SCAN_energy_over_the_given_form_J_m2": 0.009, "r²SCAN_specific_resistance_fOhm_m2": 1.58}], "with_copper_for_comparison": {"Cu(111) | 3 atomic planes of Ta-terminated rock-salt TaN(111) | Cu(111)": {"specific_resistance_fOhm_m2": {"r²SCAN": 0.995, "PBEsol": 1.0, "LAK": 0.983}, "work_of_adhesion_J_m2": {"r²SCAN": 4.01, "PBEsol": 4.2, "RPBE": 3.21}, "notes": ["These values are for the TaN's ideal Ta face. The lowest form that we found with N moved out from beneath such a face (1 N at the lower face, where each plane has 9 sites) is 0.08 J/m² higher in r²SCAN (2% of that interface's work)."]}}, "bonds_and_charges_in_r²SCAN": {"lower Mo | TaN": {"spacing_of_the_two_first_layers_A": 2.4, "their_ranges_of_heights_A": [0.09, 0.13], "pairs_of_the_two_materials": {"Mo-N": {"shortest_A": 3.74}, "Mo-Ta": {"shortest_A": 2.59, "within_3.48_A": {"per_nm2": 38.1, "mean_A": 3.0}}}, "atoms_at_the_interface": {"lower Mo": {"Mo": {"atoms": 6, "mean_bader_charge_e": -0.13}}, "TaN": {"Ta": {"atoms": 5, "mean_bader_charge_e": 1.08}}}}, "TaN | upper Mo": {"spacing_of_the_two_first_layers_A": 2.4, "their_ranges_of_heights_A": [0.16, 0.03], "pairs_of_the_two_materials": {"N-Mo": {"shortest_A": 3.71}, "Ta-Mo": {"shortest_A": 2.62, "within_3.48_A": {"per_nm2": 40.4, "mean_A": 3.02}}}, "atoms_at_the_interface": {"TaN": {"Ta": {"atoms": 5, "mean_bader_charge_e": 1.08}}, "upper Mo": {"Mo": {"atoms": 6, "mean_bader_charge_e": -0.13}}}}, "the leads' deeper relaxed planes": {"lower Mo": {"Mo": {"atoms": 12, "mean_bader_charge_e": 0.01}}, "upper Mo": {"Mo": {"atoms": 12, "mean_bader_charge_e": 0.01}}}, "net_bader_charge_e_per_nm2": {"lower Mo": -1.9, "TaN": 3.7, "upper Mo": -1.9}}, "notes": ["These values are for the TaN's ideal Ta face. The lowest form that we found with N moved out from beneath such a face (1 N at the lower face, where each plane has 5 sites) is 0.16 J/m² lower in r²SCAN (3% of that interface's work). Its resistance in fΩ m² is 1.63 in r²SCAN, 1.54 in PBEsol and 1.74 in LAK. Parting that form where it has such N takes 4.74 J/m² in r²SCAN, counted to bare TaN that keeps the moved N, and not to the ideal bare face, which mostly lies higher."], "structure": {"about": "The relaxed slab. Its first 12 atoms and its next 12 are perfect crystal, which the lower and the upper lead continue.", "cell_A": [[5.4331, 0.0, 0.0], [-2.7166, 7.7359, 0.0], [0.0, 0.0, 39.0]], "atoms_A": [["Mo", -1.811, 5.157, 8.73], ["Mo", 0.0, 0.0, 8.73], ["Mo", -0.906, 2.579, 8.73], ["Mo", 0.906, 5.157, 8.73], ["Mo", 2.717, 0.0, 8.73], ["Mo", 1.811, 2.579, 8.73], ["Mo", -0.906, 6.447, 6.5], ["Mo", 0.906, 1.289, 6.5], ["Mo", 0.0, 3.868, 6.5], ["Mo", 1.811, 6.447, 6.5], ["Mo", 3.622, 1.289, 6.5], ["Mo", 2.717, 3.868, 6.5], ["Mo", 2.965, 1.183, 29.423], ["Mo", 2.06, 3.761, 29.423], ["Mo", 1.154, 6.34, 29.423], ["Mo", 0.249, 1.183, 29.423], ["Mo", -0.657, 3.761, 29.423], ["Mo", -1.562, 6.34, 29.423], ["Mo", -0.657, 7.629, 31.653], ["Mo", 1.154, 2.472, 31.653], ["Mo", 0.249, 5.051, 31.653], ["Mo", 2.06, 7.629, 31.653], ["Mo", 3.871, 2.472, 31.653], ["Mo", 2.965, 5.051, 31.653], ["Mo", 0.973, 1.291, 15.427], ["Mo", 0.003, 3.755, 15.378], ["Mo", -0.957, 6.442, 15.441], ["Mo", 3.64, 1.299, 15.452], ["Mo", 2.755, 3.978, 15.428], ["Mo", 1.717, 6.463, 15.468], ["Mo", 1.836, 2.56, 13.18], ["Mo", 0.896, 5.17, 13.185], ["Mo", 2.719, 0.001, 13.198], ["Mo", -0.906, 2.577, 13.193], ["Mo", 3.614, 5.163, 13.201], ["Mo", 5.426, 0.003, 13.179], ["Mo", 2.718, 3.872, 10.965], ["Mo", 1.809, 6.45, 10.969], ["Mo", 3.623, 1.29, 10.957], ["Mo", 0.001, 3.867, 10.967], ["Mo", -0.907, 6.446, 10.964], ["Mo", 0.908, 1.287, 10.97], ["Ta", -0.092, 7.67, 17.766], ["Ta", 2.683, 6.077, 17.899], ["Ta", -0.044, 4.709, 17.787], ["Ta", 2.587, 2.932, 17.819], ["Ta", -0.159, 1.482, 17.871], ["N", -0.928, 6.164, 19.169], ["N", 1.75, 4.56, 19.079], ["N", -1.04, 2.995, 18.998], ["N", 1.659, 1.481, 19.108], ["N", 1.705, 7.652, 19.044], ["Ta", -1.902, 7.676, 20.321], ["Ta", 0.893, 6.153, 20.412], ["Ta", 3.61, 4.529, 20.253], ["Ta", 0.715, 3.119, 20.27], ["Ta", 3.432, 1.387, 20.375], ["Mo", 0.175, 4.994, 22.711], ["Mo", -0.613, 7.631, 22.722], ["Mo", 1.2, 2.394, 22.74], ["Mo", 2.896, 5.108, 22.719], ["Mo", 2.036, 7.627, 22.741], ["Mo", 3.932, 2.54, 22.707], ["Mo", -0.657, 3.765, 24.95], ["Mo", -1.563, 6.34, 24.972], ["Mo", 0.253, 1.18, 24.966], ["Mo", 2.056, 3.764, 24.97], ["Mo", 1.142, 6.348, 24.965], ["Mo", 2.981, 1.172, 24.969], ["Mo", 3.874, 2.473, 27.19], ["Mo", 2.963, 5.051, 27.182], ["Mo", 2.06, 7.63, 27.191], ["Mo", 1.156, 2.47, 27.182], ["Mo", 0.247, 5.046, 27.192], ["Mo", -0.657, 7.626, 27.191]]}, "forms_with_N_moved_into_an_interface": {"method": "A separate search moved N from the plane just beneath either Ta face into the interface, and left vacancies. An N counts as moved if it ends beyond the outer Ta plane's mean height. In 225 relaxations, the learned potentials PET-MAD-XS and PET-MAD varied how many moved, their places and the crystals' translation. r²SCAN relaxed their lowest form for 2 counts of moved N. The share between the two faces is the potentials' choice, and an energy covers both. N wasn't taken from deeper planes or dissolved in a neighbour, so a lower form may well exist, and no barrier was calculated. The single points, transmissions and partings are made as for the given form, and the last two only where this one is lower.", "r²SCAN_energy_over_the_lowest_ideal_form_on_the_relaxations'_k_points_J_m2": {"1 N at the lower face and 0 at the upper": -0.16, "1 N at the lower face and 1 at the upper": -0.1}, "the_lowest": {"form": "At lower Mo | TaN, 1 N, for a plane's 5, lies 1.1 Å beyond the mean height of the TaN's outer Ta plane, and 2.1 Å from the nearest atom (Mo) of the other material.", "single_point_energy_over_the_given_form_J_m2": {"r²SCAN": -0.16, "PBEsol": -0.15, "RPBE": -0.14}, "specific_resistance_fOhm_m2": {"r²SCAN": 1.63, "PBEsol": 1.54, "LAK": 1.74}, "work_of_adhesion_with_the_moved_N_left_on_the_TaN_J_m2": {"lower Mo | TaN": {"r²SCAN": 4.74, "PBEsol": 4.98, "RPBE": 4.06}}, "notes": ["Its work is counted to a bare face that keeps that N, whereas the given form's is counted to the ideal one. So it can be the smaller though this stack is lower, and a cut that takes the N from the TaN wasn't tried.", "The TaN's distortion and the other material's face can change too, so the changes in energy and resistance needn't be the moved N's alone."], "structure": {"about": "The relaxed slab. Its first 12 atoms and its next 12 are perfect crystal, which the lower and the upper lead continue.", "cell_A": [[5.4331, 0.0, 0.0], [-2.7166, 7.7359, 0.0], [0.0, 0.0, 39.0]], "atoms_A": [["Mo", -1.811, 5.157, 8.73], ["Mo", 0.0, 0.0, 8.73], ["Mo", -0.906, 2.579, 8.73], ["Mo", 0.906, 5.157, 8.73], ["Mo", 2.717, 0.0, 8.73], ["Mo", 1.811, 2.579, 8.73], ["Mo", -0.906, 6.447, 6.5], ["Mo", 0.906, 1.289, 6.5], ["Mo", 0.0, 3.868, 6.5], ["Mo", 1.811, 6.447, 6.5], ["Mo", 3.622, 1.289, 6.5], ["Mo", 2.717, 3.868, 6.5], ["Mo", 1.254, 0.486, 29.431], ["Mo", 0.349, 3.065, 29.431], ["Mo", -0.557, 5.643, 29.431], ["Mo", 3.971, 0.486, 29.431], ["Mo", 3.065, 3.065, 29.431], ["Mo", 2.16, 5.643, 29.431], ["Mo", -2.368, 6.933, 31.662], ["Mo", -0.557, 1.775, 31.662], ["Mo", -1.462, 4.354, 31.662], ["Mo", 0.349, 6.933, 31.662], ["Mo", 2.16, 1.775, 31.662], ["Mo", 1.254, 4.354, 31.662], ["Mo", 0.899, 1.272, 15.472], ["Mo", 0.09, 3.807, 15.451], ["Mo", -1.036, 6.489, 15.445], ["Mo", 3.628, 1.315, 15.488], ["Mo", 2.887, 3.914, 15.351], ["Mo", 1.646, 6.435, 15.418], ["Mo", 1.819, 2.576, 13.195], ["Mo", 0.897, 5.163, 13.174], ["Mo", 2.694, 0.015, 13.208], ["Mo", -0.895, 2.557, 13.175], ["Mo", -1.803, 5.164, 13.197], ["Mo", 5.41, 0.009, 13.181], ["Mo", 2.718, 3.868, 10.961], ["Mo", 1.808, 6.454, 10.97], ["Mo", 3.62, 1.29, 10.96], ["Mo", 0.001, 3.869, 10.962], ["Mo", -0.906, 6.449, 10.965], ["Mo", 0.909, 1.284, 10.963], ["Ta", 2.51, 0.074, 17.795], ["Ta", 2.503, 6.251, 17.921], ["Ta", -0.247, 4.792, 17.929], ["Ta", 2.366, 3.148, 17.866], ["Ta", -0.273, 1.705, 17.905], ["N", -1.151, 6.347, 19.166], ["N", 1.545, 4.756, 16.776], ["N", 4.194, 3.218, 19.076], ["N", 1.561, 1.598, 19.095], ["N", 4.33, 0.098, 19.126], ["Ta", 0.711, 0.149, 20.41], ["Ta", 0.696, 6.184, 20.315], ["Ta", 3.235, 4.768, 20.285], ["Ta", 0.586, 3.179, 20.375], ["Ta", 3.368, 1.633, 20.324], ["Mo", -1.353, 4.331, 22.713], ["Mo", 3.0, 6.845, 22.764], ["Mo", -0.539, 1.784, 22.72], ["Mo", 1.33, 4.381, 22.727], ["Mo", 0.297, 7.028, 22.738], ["Mo", 2.116, 1.783, 22.742], ["Mo", 3.074, 3.067, 24.984], ["Mo", 2.16, 5.636, 24.96], ["Mo", 3.967, 0.486, 24.966], ["Mo", 0.353, 3.06, 24.974], ["Mo", -0.547, 5.637, 24.978], ["Mo", 1.238, 0.498, 24.983], ["Mo", 2.161, 1.775, 27.195], ["Mo", 1.257, 4.353, 27.2], ["Mo", 0.349, 6.932, 27.194], ["Mo", -0.558, 1.774, 27.203], ["Mo", -1.461, 4.353, 27.193], ["Mo", -2.372, 6.932, 27.197]]}}}, "run_times": ["r²SCAN relaxation of a bulk crystal, in our DFT code, 2 runs (1 to 2 atoms): 5 to 6 s each on 8 vCPUs (AMD EPYC).", "r²SCAN relaxation of the bulk crystals on their common plane lattice, in our DFT code (2 atoms): 66 s on 8 vCPUs (AMD EPYC).", "search for the stack's forms with the learned potentials PET-MAD-XS and PET-MAD, 2 runs (75 atoms): 249 to 261 s each on 16 vCPUs (AMD EPYC, Intel Xeon).", "r²SCAN relaxation of the stack, in our DFT code, 3 runs (75 atoms): 23 to 49 s each on one H200.", "r²SCAN single point, in our DFT code, 3 runs (45 to 75 atoms): 32 to 69 s each on one H200.", "r²SCAN relaxation of one of the parted halves, in our DFT code (45 atoms): 13 s on one H200.", "PBEsol relaxation of a bulk crystal, in our DFT code (1 atoms): 5 s on 8 vCPUs (AMD EPYC).", "PBEsol single point, in our DFT code, 2 runs (45 to 75 atoms): 23 to 32 s each on one H200.", "RPBE relaxation of a bulk crystal, in our DFT code (1 atoms): 5 s on 8 vCPUs (AMD EPYC).", "RPBE single point, in our DFT code, 2 runs (45 to 75 atoms): 26 to 36 s each on one H200.", "r²SCAN relaxation of one of the parted halves, in our DFT code, 2 runs (30 atoms): 68 to 99 s each on 16 vCPUs (AMD EPYC, Intel Xeon).", "r²SCAN single point, in our DFT code, 3 runs (30 to 45 atoms): 378 to 1,136 s each on 16 vCPUs (AMD EPYC).", "PBEsol single point, in our DFT code, 3 runs (30 to 45 atoms): 183 to 614 s each on 16 vCPUs (AMD EPYC, Intel Xeon).", "RPBE single point, in our DFT code, 3 runs (30 to 45 atoms): 185 to 803 s each on 16 vCPUs (AMD EPYC, AMD EPYC 9755).", "r²SCAN transmission in our DFT code, 2 runs (135 atoms): 62 to 71 s each on one H200.", "PBEsol transmission in our DFT code (135 atoms): 53 s on one H200.", "LAK transmission in our DFT code (135 atoms): 74 s on one H200.", "search for forms with N moved into an interface with the learned potentials PET-MAD-XS and PET-MAD (75 atoms): 185 s on 16 vCPUs (Intel Xeon).", "r²SCAN relaxation of the stack, in our DFT code, 2 runs (75 atoms): 29 to 30 s each on one H100.", "r²SCAN single point, in our DFT code, in which at least one calculation stopped for want of memory: 441 s on 16 vCPUs (AMD EPYC).", "r²SCAN single point, in our DFT code (75 atoms): 65 s on one H100.", "PBEsol single point, in our DFT code, in which at least one calculation stopped for want of memory: 529 s on 16 vCPUs (Intel Xeon).", "PBEsol single point, in our DFT code (75 atoms): 36 s on one H100.", "RPBE single point, in our DFT code, in which at least one calculation stopped for want of memory: 315 s on 16 vCPUs (AMD EPYC).", "RPBE single point, in our DFT code (75 atoms): 41 s on one H100.", "r²SCAN relaxation of one of the parted halves, in our DFT code (45 atoms): 13 s on one H100.", "r²SCAN transmission in our DFT code (135 atoms): 71 s on one H100.", "PBEsol transmission in our DFT code (135 atoms): 68 s on one H100.", "LAK transmission in our DFT code (135 atoms): 81 s on one H100."]}